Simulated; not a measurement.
{"formula": "La4RuGe3", "space_group": "Pmm2", "property": "magnetic ground state among collinear orders", "method": {"name": "r²SCAN", "program": "dft", "known_error": "On metals with no moment on V to Ni or in an f shell in our tests, it told rightly whether a magnet has a net moment or is an antiferromagnet in 4 of 7, gave moments to 7 of 18 that have no magnetic order, and made weak magnets' moments several times too large. Its competing phases and elements may have used any of our builds. Put on one zero, their energies agreed within 0.13 meV per atom in nine of ten, but about one magnetic run in fifty ended in another state."}, "notes": ["The moments are spins alone, and a site's is that within a sphere whose radius is about 0.4 of its atom's shortest bond.", "A label such as La2 counts that element's sites, in the structure's order.", "r²SCAN can give a metal moments that are too large, or that the real one lacks, and can choose the wrong order."], "caution": "Some of these results are doubtful; see the notes after them.", "structure": {"cell": {"a": 4.23, "b": 4.562, "c": 10.834}, "sites": [["La", "1a", 0, 0, 0], ["La", "1b", 0, 0.5, 0.4546], ["La", "1c", 0.5, 0, 0.687], ["La", "1d", 0.5, 0.5, 0.1877], ["Ru", "1a", 0, 0, 0.2209], ["Ge", "1b", 0, 0.5, 0.7524], ["Ge", "1c", 0.5, 0, 0.3839], ["Ge", "1d", 0.5, 0.5, 0.9019]], "relaxed_in": "r²SCAN", "starting_structure": "a calculated one from the Alexandria database"}, "values": {"magnetic_order": "antiferromagnetic", "kind_of_order_is_decided_in_this_method": false, "net_moment_μB_per_formula_unit": 0.0, "site_moments_μB": {"La2": [0.16, -0.16], "La3": [0.15, -0.15]}, "list_of_orders": [{"order": "the ground state's order (spins opposed in all of the La2–La3 pairs at 8.88 Å)", "energy_meV_per_magnetic_atom": -1.9}, {"order": "parallel spins (0.2 μB on only half of the La)", "energy_meV_per_magnetic_atom": 0}, {"order": "no moments", "energy_meV_per_magnetic_atom": 29}]}, "ground_state": {"method": "r²SCAN", "program": "dft", "energy_above_hull_meV_per_atom": 109}, "notes_on_the_results": {"notes": ["By their coarse meshes of k-points, the list's energies can be several meV off.", "The crystal's relaxation moved far from the starting structure.", "The magnetic order is undecided, since the lowest states are too close to rank with confidence. One of them has a net moment of 0.9 μB per formula unit, and the values are for another. Spins are parallel out to 8.46 Å, and opposed in all of the La2–La3 pairs at 8.88 Å and in none of the La2–La2 pairs at 9.12 Å. The spins form (001) layers 2.5 to 8.3 Å apart, two up and two down.", "This is the lowest state found from ten collinear starts. The list's distances and energies, per magnetic atom, are from rougher runs with fewer k-points, on the structure relaxed from parallel spins. With the full k-points, and relaxed only where that promised a gain, this state lies 2.6 meV per magnetic atom below parallel spins. Relaxing this order promised next to no gain, so its structure is the one to which the parallel start relaxed. The atoms that count as magnetic here are half of the La."]}}